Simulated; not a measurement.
{"property": "adsorption energy", "adsorbate": "OH", "adsorbate_name": "hydroxyl radical", "adsorbate_formula": "HO", "surface": "bare Ti(0001)", "series": ["Adsorption of OHx on bare Ti(0001), changing the number of H", "Adsorption of the radicals CH3, NH2, OH and F on bare Ti(0001), changing the element", "Adsorption of OH on the close-packed faces of bare metals, changing the metal"], "definition": "The energy of the slab with one adsorbate, less those of the relaxed clean slab and the free adsorbate, so that a negative one means binding. It has no zero-point, thermal or spin–orbit term.", "method": "Plane-wave PAW DFT, with a dipole correction and Gaussian smearing of 0.2 eV, extrapolated to none. r²SCAN+rVV10 relaxed the slabs at a cutoff of 570 eV with a shifted 2×2 mesh, and their energies are single points with a Γ-centred 3×3 mesh. rev-vdW-DF2, vdW-DF2 and RPBE each relaxed the lowest structure and its references again, with no search of its own (so a looser form may be lower in it) and with the slab scaled to its own lattice, at 510 eV (570 for vdW-DF2). The free adsorbate is in a box, at Γ with 0.01 eV of smearing. The DFT code's cutoffs are the middle of a smooth edge, and its single points have its search for lower electronic states. Its runs with the adsorbate are spin-polarised, with a free moment.", "slab": "The slab was cut from the bulk crystal, with 4 atomic layers. The lowest 2 are held at the bulk's places. Its cell has 64 Ti, and one adsorbate on one side, which is 0.84 per nm².", "search": "The learned potential PET-MAD with D3 and another learned potential proposed poses from 208 starts and 24 further moves. DFT took a few steps in 7 trials, and went on to relax 3. The search was for the whole molecule, and didn't look for its reactions, whose products may lie much lower. Starts were put in contact, so a barrier may lie between the gas and a structure here.", "known_errors": "Against 21 measured energies of atoms, CH₃, CO and NO on late transition metals, most at a higher coverage than ours, r²SCAN+rVV10 failed our check. It missed them by 0.55 eV on average (23% of their mean), always binding too strongly, and changes between like cases by 0.14 eV (38%). The other methods' errors in the energies were 20% in rev-vdW-DF2, 8% in vdW-DF2 and 8% in RPBE. For CO and NO alone r²SCAN+rVV10's error was 51%, and it put CO on another site on 4 of 5 metals where it is measured on top. Against the RPA on its own structures, on Cu, Ru, Mo and TiN, r²SCAN+rVV10 bound molecules more strongly by 0.42 eV on average (44%, in 38 cases), and atoms and radicals by 0.45 eV (12%, in 17). rev-vdW-DF2 did so by 21% and 13%. In 70 random cases, two searches that were at least as thorough as this one differed by over 0.05 eV in five (by up to 1.2 eV, or about 50%), and in a sixth only one of them found a minimum with the molecule whole. So a lower structure is missed in a few per cent or more. In 25 cases, 1.3 to 2 times the area moved the energy by 0.02 eV on average (1%), and 0.19 at most. On ten metallic faces two more held layers moved CO's and O's energies by 0.06 eV on average (2%), and by 0.13 at most.", "notes": ["This slab's lowest state is magnetic in r²SCAN+rVV10, and more weakly so in RPBE, which wasn't checked against a measurement.", "That magnetism lowers the clean slab by 3.4 eV in r²SCAN+rVV10, which is probably much exaggerated."], "doubts": ["Some of these results are doubtful; see the notes after them."], "adsorption_energy_eV": {"r²SCAN+rVV10": -5.67, "rev-vdW-DF2": -5.87, "vdW-DF2": -5.52, "RPBE": -5.14}, "agreement": "The 4 functionals agree on the sign. They span 0.73 eV, or 13% of r²SCAN+rVV10's value.", "lower_product_from_another_start": {"about": "So in r²SCAN+rVV10 the whole adsorbate is at best metastable. The barrier to this wasn't calculated and may be high, and other products may lie lower.", "binding": "It is split into O (bonded to the surface's Ti) and H (bonded to the surface's Ti). Within the adsorbate 1 O–H bond opened.", "energy_from_the_same_zero_eV": {"r²SCAN+rVV10": -7.2, "rev-vdW-DF2": -7.31, "vdW-DF2": -6.99, "RPBE": -6.59}}, "in_r²SCAN+rVV10": {"geometry": {"about": "A bond here is a distance within 0.4 Å of the sum of two covalent radii, or 0.3 Å with H.", "binding": "Its O is bonded to 3 Ti of the surface, in a hollow with no atom of the next layer beneath it.", "bonds_to_the_surface": {"adsorbate O to surface Ti": {"ang": [2.09, 2.09, 2.09], "bond_index_ICOBI": [0.33, 0.33, 0.33]}}, "height_of_its_lowest_O_over_the_outermost_Ti_ang": 1.28, "its_most_changed_bonds_free_and_adsorbed_ang": {"O–H": [[0.973, 0.963]]}, "largest_move_in_the_slab_but_for_H_ang": {"Ti": 0.08}, "shortest_distance_to_its_periodic_images_ang": 11.71}, "parts_of_the_energy_eV": {"straining_the_slab": 0.05, "straining_the_adsorbate": 0.01, "joining_the_two_in_those_shapes": -5.73}, "rVV10's_term_within_the_whole_eV": -0.12, "bader_charges_e": {"warning": "Some basins in these runs were ill defined or lay off the nuclei, so these charges are less sure than usual.", "net_on_the_adsorbate's_atoms": -0.76, "at_its_closest_bonds_before_and_after": {"adsorbate O": [-0.56, -1.37], "surface Ti": [-0.14, 0.12]}}, "dipole_of_the_free_adsorbate_debye": 1.64, "work_function_clean_and_covered_eV": [4.06, 3.71], "d_band_centre_of_the_clean_site_from_the_fermi_level_eV": {"Ti": 1.1}, "moments_muB": {"free_adsorbate": 1.0, "clean_slab": 0.57, "slab_with_the_adsorbate": 2.15, "of_which_on_the_adsorbate_by_hirshfeld": -0.1, "sum_of_the_slab's_atoms'_sizes_clean_and_covered": [64.8, 61.8]}, "vibrations": {"about": "Harmonic and unscaled. The slab is fixed but for atoms bonded to the adsorbate (unless 6.5 or more times as heavy as their partner), so some modes are partly the slab's. The zero-point change is with all of it fixed. The adsorbed list has only modes with over 12% of their kinetic energy on the adsorbate. Modes against the surface are rough, and those under 100 cm⁻¹ aren't listed.", "free_per_cm": [3716], "adsorbed_per_cm": [3779, 592, 592, 461, 337, 336, 160, 146, 145], "change_of_zero_point_energy_on_adsorption_eV": 0.14}, "other_relaxed_structures": [{"binding": "Its O is bonded to 3 Ti of the surface, in a hollow with an atom of the next layer beneath it.", "closest_bonds": ["adsorbate O to surface Ti, 2.10 Å", "adsorbate O to surface Ti, 2.10 Å"], "energy_from_the_same_zero_eV": -5.52}], "structure": {"about": "In Å, from the slab's nearest atom, with z along the outward normal.", "cell_ang": [[11.71, 0.0, 0.0], [-5.855, 10.141, 0.0], [0.0, 0.0, 24.0]], "adsorbate": ["O 0.00 1.69 1.23", "H 0.00 1.69 2.19"], "nearest_atoms_of_the_slab": ["Ti 0.00 0.00 0.00", "Ti -1.47 2.54 0.00", "Ti 1.47 2.54 0.00", "Ti 2.97 -0.02 -0.11", "Ti -2.96 -0.02 -0.11", "Ti 0.00 5.12 -0.11", "Ti -1.45 0.86 -2.23", "Ti 1.45 0.85 -2.23", "Ti 0.00 3.37 -2.23", "Ti 1.47 -2.53 -0.07"]}}, "as_the_other_functionals_relaxed_it": {"rev-vdW-DF2": {"lattice_longer_by_percent": -0.4, "bond_from_its_O_to_Ti_ang": 2.1}, "vdW-DF2": {"lattice_longer_by_percent": 1.6, "bond_from_its_O_to_Ti_ang": 2.15}, "RPBE": {"lattice_longer_by_percent": 1.4, "bond_from_its_O_to_Ti_ang": 2.13}}, "orbital_levels_from_the_vacuum_eV": {"about": "An empty level within 1.2 eV of the vacuum is left out.", "r²SCAN+rVV10": {"free_adsorbate": {"highest_filled": -7.69, "lowest_empty": -5.34}}}, "notes_on_the_results": {"doubts": ["In rev-vdW-DF2, the DFT code gave the warning unconfirmed_state for the slab with the adsorbate.", "In rev-vdW-DF2, the DFT code gave the warning unconfirmed_state for the clean slab."]}, "runs_below": "They are those on the slab with its adsorbate, and any that ran out of memory. The references' had like inputs, and are left out with their warnings. The first steps were stopped after six on purpose, which the DFT code can call a failure.", "run_times": ["relaxations with a learned potential, and not DFT (66 atoms): 21 s on one shared H100.", "search for poses with the learned potential PET-MAD-S 1.6.0 and D3 (66 atoms): 247 s on 16 vCPUs (AMD EPYC).", "r²SCAN+rVV10 first steps from several poses in the DFT code, 2 runs (66 atoms): 1,410 to 1,826 s each on 8 vCPUs (AMD EPYC).", "r²SCAN+rVV10 relaxation (66 atoms): 573 s on 8 vCPUs (Intel Xeon).", "r²SCAN+rVV10 forces at displaced structures, for vibrations, in the DFT code (66 atoms): 5,942 s on 8 vCPUs (AMD EPYC).", "r²SCAN+rVV10 single point, 3 runs (66 atoms): 605 to 1,154 s each on 16 vCPUs (AMD EPYC).", "rev-vdW-DF2 relaxation, 2 runs (66 atoms): 873 to 1,083 s each on 8 vCPUs (AMD EPYC).", "rev-vdW-DF2 single point, 2 runs (66 atoms): 1,008 to 1,050 s each on 16 vCPUs (AMD EPYC).", "vdW-DF2 relaxation, 2 runs (66 atoms): 853 to 1,360 s each on 8 vCPUs (AMD EPYC).", "vdW-DF2 single point, 2 runs (66 atoms): 386 to 539 s each on 16 vCPUs (AMD EPYC).", "RPBE relaxation, 2 runs (66 atoms): 323 to 625 s each on 8 vCPUs (AMD EPYC, Intel Xeon).", "RPBE single point, 2 runs (66 atoms): 415 to 484 s each on 16 vCPUs (AMD EPYC, Intel Xeon)."]}